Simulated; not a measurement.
{"formula": "SrPd2Al3", "space_group": "P6/mmm", "property": "electric field gradients and quadrupole couplings", "method": {"name": "r²SCAN", "program": "our DFT code", "known_error": "In our tests on 74 crystals, 83 quadrupole couplings of various elements lay typically 10% from the measured ones, and within 25% four times in five, though small ones can be far off."}, "notes": ["The gradients are for atoms at rest. Vzz is the tensor's principal value of largest size. A coupling is the size of eQVzz/h, for the isotope's tabulated quadrupole moment Q (Stone, IAEA, INDC(NDS)-0833, 2021). A site's number counts its element's sites in the structure's order.", "The gradient at Pd is what is left of large parts that cancel. In our repeats of gradients over 0.3 × 10²¹ V/m² that passed our other checks, our DFT code's and VASP's sizes differed by over a quarter at 3 of 36 sites of Pd and 12 of 55 of Pt."], "caution": "Some of these results are doubtful; see the notes after them.", "values": {"sites": {"Sr1": {"Vzz_1e21_V_per_m2": 10.3, "asymmetry": 0.0, "isotope": "87Sr", "quadrupole_coupling_size_MHz": 76.3, "highest_NQR_line_MHz": 12.7}, "Sr2": {"Vzz_1e21_V_per_m2": -1.47, "asymmetry": 0.0, "isotope": "87Sr", "quadrupole_coupling_size_MHz": 10.9, "highest_NQR_line_MHz": 1.81}, "Pd": {"Vzz_1e21_V_per_m2": 5.79, "asymmetry": 0.62, "isotope": "105Pd", "quadrupole_coupling_size_MHz": 92.4, "highest_NQR_line_MHz": 26.0}, "Al1": {"Vzz_1e21_V_per_m2": 1.28, "asymmetry": 0.26, "Vzz_axis": "along c", "isotope": "27Al", "quadrupole_coupling_size_MHz": 4.55, "highest_NQR_line_MHz": 1.35}, "Al2": {"Vzz_1e21_V_per_m2": 2.45, "asymmetry": 0.73, "Vzz_axis": "at right angles to c", "isotope": "27Al", "quadrupole_coupling_size_MHz": 8.68, "highest_NQR_line_MHz": 2.4}}}, "structure": {"cell": {"a": 9.581, "c": 4.25}, "sites": [["Sr", "1a", 0, 0, 0], ["Sr", "2d", "1/3", "2/3", 0.5], ["Pd", "6l", 0.1833, 0.3666, 0], ["Al", "3f", 0.5, 0, 0], ["Al", "6k", 0.3033, 0, 0.5]], "relaxed_in": "r²SCAN", "starting_structure": "a guess, made by putting other elements into another crystal's structure, and relaxing or resizing it with learned potentials"}, "ground_state": {"method": "r²SCAN", "program": "our DFT code", "energy_above_hull_meV_per_atom": 3, "magnetic_order": "none"}, "notes_on_the_results": {"notes": ["By Löwdin's projections, Al1's p orbital along the axis of Vzz holds 0.70 electrons, and the two across it 0.80 each on average; Al2's p orbital along the axis of Vzz holds 0.68 electrons, and the two across it 0.78 each on average. These counts move charge from anions to cations, so they compare only between sites with like neighbours, and to about 0.03 electron. In our tests an imbalance of under 0.2 electron followed the gradient poorly.", "At Sr1, Sr2 and Pd, a coarser mesh of k-points may change the gradient by up to a quarter, or by 0.04 × 10²¹ V/m² where it is small."]}, "run_times": {"this_property": ["Our DFT code, r²SCAN single point with electric field gradients (18 atoms, 735 k-points): 13 s on 16 vCPUs (AMD EPYC).", "Our DFT code, r²SCAN single point with electric field gradients (18 atoms, 324 k-points): 29 s on 4 vCPUs (AMD EPYC).", "Our DFT code, r²SCAN single point (18 atoms, 324 k-points): 43 s on 4 vCPUs (AMD EPYC).", "Together these used 8.3 vCPU-minutes."]}}